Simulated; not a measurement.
{"formula": "Na3RuBr7", "space_group": "Cm", "property": "orbital make-up of the electronic states", "method": {"name": "r²SCAN+rVV10, with Löwdin's projections of the states", "program": "our DFT code", "known_error": "In our tests on 61 crystals, our DFT code and VASP agreed within 0.05 eV on a centre and 1 point on a share nine times in ten, but another choice of orbitals often changes a share by 10 to 60% of itself, and typically moves a centre by 0.1 eV, or by 0.3 for an early metal's d and 0.7 for a metal's p."}, "notes": ["Our DFT code projects the states on free atoms' orbitals, made orthogonal by Löwdin's method, and our own script averages over energy, so counts and shares are approximate.", "A shell's centre is the mean energy of the middle 80% of its filled states, over all its element's atoms, and its marks are the means around their 10% and 90% points. Its count includes its share of the bonds, so a formally empty shell has one too.", "Energies are from the valence-band top, and states are counted down to −12 eV, or −17 for Br 4p. A shell may have gaps between its marks, so its centre is a mean and needn't be a level. Weight in a distant band can pull a mark far out, and the centre too.", "The shares of the highest filled and the lowest empty state are means over any states that are degenerate with them. Those within 0.3 eV can differ, since a flatter band nearby can outweigh that state.", "The rest of the states lies in shells that aren't named, such as most elements' outer s, or in no orbital, as between the atoms. Most metals' empty p shells aren't projected on, so their neighbours' counts and shares take in part of that weight.", "These states are calculated without spin–orbit coupling, which would split Br 4p.", "The remaining notes are on the crystal's structure and ground state.", "Without a U, the gap in r²SCAN+rVV10 of a compound with moments on an open d shell can be several times too narrow.", "r²SCAN+rVV10 can choose the wrong magnetic order, or give one to a crystal that really has none."], "caution": "The crystal's structure or ground state is in some doubt; see the notes after the results.", "structure": {"cell": {"a": 11.297, "b": 8.773, "c": 7.05, "beta": 94.24}, "sites": [["Na", "2a", 0, 0, 0], ["Na", "4b", 0.1708, 0.2741, 0.4686], ["Ru", "2a", 0.6631, 0, 0.969], ["Br", "2a", 0.0635, 0, 0.3889], ["Br", "2a", 0.5308, 0, 0.2392], ["Br", "2a", 0.8004, 0, 0.6973], ["Br", "4b", 0.035, 0.302, 0.801], ["Br", "4b", 0.2894, 0.2971, 0.1206]], "relaxed_in": "r²SCAN+rVV10", "starting_structure": "a calculated one from the Alexandria database"}, "values": {"filled_shells": {"Ru 4d": {"electrons_per_atom": 6.5, "centre_eV": -3.15, "lower_mark_eV": -4.4, "upper_mark_eV": -0.5}, "Br 4p": {"electrons_per_atom": 5.4, "centre_eV": -2.06, "lower_mark_eV": -4.1, "upper_mark_eV": -0.8}}, "shares_within_0.3_eV_of_the_valence_band_top_percent": {"Ru 4d": 59, "Br 4p": 39, "the rest": 2}, "shares_within_0.3_eV_of_the_conduction_band_bottom_percent": {"Ru 4d": 69, "Br 4p": 29, "the rest": 2}, "shares_of_the_highest_filled_state_percent": {"Ru 4d": 55, "Br 4p": 43, "the rest": 2}, "shares_of_the_lowest_empty_state_percent": {"Ru 4d": 75, "Br 4p": 23, "the rest": 2}}, "ground_state": {"method": "r²SCAN+rVV10", "program": "our DFT code", "energy_above_hull_meV_per_atom": 76, "magnetic_order": "antiferromagnetic", "kind_of_order_is_decided_in_this_method": false}, "notes_on_the_results": {"notes": ["The remaining notes are on the crystal's structure and ground state.", "The magnetic order is undecided, since the lowest states are too close to rank with confidence. The spins lie 7.0 Å or more apart and hardly couple, so they would be paramagnetic at all but the lowest temperatures.", "The gap depends on the order: in r²SCAN+rVV10 and on the same k-points, another state, with a net moment of 2.0 μB per formula unit, has a gap that is 0.12 eV narrower.", "The ground state leaves out spin–orbit coupling, which is strong on Ru, and can change or remove the moments, and with them the order and any gap."]}, "run_times": {"this_property": ["Our DFT code, r²SCAN+rVV10 single point with density of states (22 atoms, 75 k-points, 256-point k-mesh for the density of states, spin-polarised): 3.8 min on 16 vCPUs (Intel Xeon)."]}}